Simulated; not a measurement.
{"formula": "BaYPdS3", "space_group": "Cmcm", "property": "band gap", "method": {"name": "HSE06, without phonons or spin–orbit coupling", "program": "dft", "known_error": "In our tests HSE06 closed several narrow gaps, of up to 0.3 eV, and an optical one of 0.75 eV. A zero can also be false where the real crystal has a lower symmetry."}, "notes": ["The calculation keeps the crystal's symmetry, so it could miss a gap that needs orbitals or charges to order, or atoms to pair."], "values": {"band_gap_eV": 0.0}, "structure": {"cell": {"a": 3.982, "b": 13.835, "c": 10.255}, "sites": [["Ba", "4c", 0, 0.2518, 0.25], ["Y", "4a", 0, 0, 0], ["Pd", "4c", 0, 0.5226, 0.25], ["S", "4c", 0, 0.9269, 0.25], ["S", "8f", 0, 0.366, 0.559]], "relaxed_in": "r²SCAN", "starting_structure": "a calculated one from the Open Quantum Materials Database"}, "ground_state": {"method": "r²SCAN", "program": "dft", "energy_above_hull_meV_per_atom": 90, "band_gap_eV": 0.0, "magnetic_order": "none"}, "run_times": {"this_property": ["HSE06 single point with band energies (12 atoms, 81 k-points, bands at 10 k-points): 31 s on 16 vCPUs (AMD EPYC).", "HSE06 single point (12 atoms, 81 k-points): 35 s on 16 vCPUs (AMD EPYC).", "Together these used 18 vCPU-minutes."]}}